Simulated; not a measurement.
{"formula": "Bi2Ge3S6", "space_group": "R3m", "property": "plasma frequency and Fermi velocity", "method": {"name": "r²SCAN+rVV10", "program": "The DFT code and BoltzTraP2 26.3.1", "known_error": "In our tests on 28 metals, its plasma frequencies missed the measured ones by 13% in the median and were mostly too high, most of all in the magnets Fe and FeSn, at 1.7 and 2.6 times the measured."}, "notes": ["BoltzTraP2 interpolated the bands from 266 irreducible k-points. The sums over the Fermi surface are at 300 K, without spin–orbit coupling. The plasma frequency is Drude's, unscreened. All electrons are taken to have one mean free path λ, which isn't calculated. Correlations that make electrons heavier are left out."], "caution": "Some of these results are doubtful; see the notes after them.", "values": {"plasma_frequency_eV": 1.34, "rms_fermi_velocity_1e5_m_per_s": 3.13, "resistivity_times_mean_free_path_1e-16_ohm_m2": 85.9, "lowest_plasma_frequency_eV": 0.57, "highest_plasma_frequency_eV": 1.6, "resistivity_times_mean_free_path_along_best_axis_1e-16_ohm_m2": 61.1, "resistivity_times_mean_free_path_along_worst_axis_1e-16_ohm_m2": 450}, "structure": {"cell": {"a": 3.808, "c": 60.313}, "sites": [["Bi", "3a", 0, 0, 0], ["Bi", "3a", 0, 0, 0.2684], ["Ge", "3a", 0, 0, 0.4532], ["Ge", "3a", 0, 0, 0.5383], ["Ge", "3a", 0, 0, 0.7295], ["S", "3a", 0, 0, 0.0829], ["S", "3a", 0, 0, 0.1856], ["S", "3a", 0, 0, 0.3602], ["S", "3a", 0, 0, 0.6346], ["S", "3a", 0, 0, 0.806], ["S", "3a", 0, 0, 0.9087]], "relaxed_in": "r²SCAN+rVV10", "starting_structure": "a calculated one from the Alexandria database"}, "ground_state": {"method": "r²SCAN+rVV10", "program": "dft", "energy_above_hull_meV_per_atom": 130, "magnetic_order": "none"}, "notes_on_the_results": {"notes": ["The plasma frequency is 1.60 eV in the ab plane and 0.57 along c, with a root mean square of 1.34. On their own k-mesh, these sums have 0.16 states per eV and atom at the Fermi level.", "The resistivity times λ is 61.1 × 10⁻¹⁶ Ω m² in the ab plane and 450 along c, with a harmonic mean of 85.9.", "In this method it has few carriers, whose number rests on a slight overlap of the bands, so these figures are only rough.", "The remaining notes are on the crystal's structure and ground state.", "Another structure of this formula, one built by analogy with a form of Pb₃Bi₂S₆, in space group C2/m, lies 41 meV per atom below the crystal.", "Spin–orbit coupling takes the ground state's density of states at the Fermi level from 0.16 to 0.21 per eV per atom."]}, "run_times": {"this_property": ["r²SCAN+rVV10 single point with band energies, 5 runs (11 atoms, 200 k-points): from 8 s (bands at 40 k-points) to 27 s (bands at 320 k-points) on 16 vCPUs (AMD EPYC), summing to 1.7 min.", "BoltzTraP2, band interpolation and Boltzmann transport, 3 runs (11 atoms, 3 bands): from 2 s (40 irreducible k-points) to 2 s (266 irreducible k-points) on 4 vCPUs (AMD EPYC), summing to 6 s.", "Together these used 27 vCPU-minutes."]}}